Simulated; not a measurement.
{"formula": "BaSiN2", "space_group": "Cmce", "property": "point defect", "of": {"defect": "S on N's site", "site": ["N", "8f", 0, 0.1012, 0.4201]}, "method": {"name": "HSE06 supercell at one k-point, with the atoms held where r²SCAN left them after a search in PBEsol, and corrected for its size", "program": "VASP 6.6.1, with our DFT code for the band gap and the permittivities, and pydefect 0.10.1 for the correction", "known_error": "Twenty donors' levels were 0.13 eV from measured ones on average, but the eight deeper than 0.1 eV were 0.3 off and the worst 1.2."}, "notes": ["Charges from +1 to −1 were calculated, in a supercell of 64 atoms whose images lie 9.9 Å apart. There, at one mean-value k-point, away from Γ, VASP relaxed twelve defect structures with PBEsol, and then, with r²SCAN, the best at each charge that the defect held. A relaxation stops, often at its first step in the second functional, once it is predicted to gain under 4 meV more in the first or 8 meV in the second, and that gain is counted. One that runs out of steps may have up to 50 meV left. The size correction (after Kumagai and Oba) uses a static permittivity of 14.2 to 15.8 by axis. Of two sites it is on the one that is lowest at a charge of +1, by 0.29 eV in PBEsol. Its other charges were started only there, and on another site its levels may differ.", "Only the nearest neighbours are listed, so longer bonds may be left out.", "The remaining notes are on the crystal's structure and ground state.", "The gap in r²SCAN is typically 20 to 30% too narrow, by our tests."], "caution": "Some of these results are doubtful; see the notes after them.", "structure": {"cell": {"a": 5.612, "b": 11.447, "c": 7.594}, "sites": [["Ba", "8f", 0, 0.1639, 0.0639], ["Si", "8f", 0, 0.0487, 0.6402], ["N", "8e", 0.25, 0.4045, 0.25], ["N", "8f", 0, 0.1012, 0.4201]], "relaxed_in": "r²SCAN", "starting_structure": "a measured one from the Crystallography Open Database"}, "values": {"host_band_gap_eV": 4.12, "stable_charges": null, "transition_levels": [{"charges": "+1/-1", "above_valence_band_eV": null, "below_conduction_band_eV": null}]}, "ground_state": {"method": "r²SCAN", "program": "our DFT code", "energy_above_hull_meV_per_atom": 0, "magnetic_order": "none"}, "notes_on_the_results": {"notes": ["VASP then ran HSE06 on two of the defect's structures and on the perfect cell, with the atoms held. Those are the states that were stable in r²SCAN or might become so, and the hybrid hasn't tested any other charge. The valence-band top is the perfect cell's highest level, moved by r²SCAN's step from its k-point to the true top, and the gap of 4.1 eV is HSE06's by our DFT code.", "As the Fermi level rises through the gap, the defect's charge seems to go from +1 to −1. (+1/−1) isn't settled: at a charge of 0, the search for a trapped electron found only one that has at most a quarter of its orbital on any one atom, and whose depth this method can't give. Such a carrier can still be a small polaron that one atom shares with its neighbours. By r²SCAN or r²SCAN+rVV10, with the self-interaction taken out, most that we examined had over two thirds of their orbital on seven atoms. Whatever that state's energy, the charges +1 and −1 cross 3.32 eV above the valence-band top and 0.80 eV below the conduction-band bottom, so the donor level is at least that deep. The charge of −1 may not be stable at all, since the state at a charge of 0 may lie lower.", "Counting from the valence-band top, the study from r²SCAN's energies, in the same gap, has (+1/−1) unsettled at 3.34 eV.", "At a charge of +1, it has 2 Si at 2.21 Å and 4 Ba at 2.85 to 3.03 Å, where N had 2 Si at 1.78 Å and 4 Ba at 2.80 to 2.90 Å, and lies 0.3 Å off the site. At a charge of −1, it has 1 Si at 2.12 Å and 4 Ba at 2.79 to 3.00 Å, where N had 2 Si at 1.78 Å and 4 Ba at 2.80 to 2.90 Å (of which 1 Si is now 3.02 Å away), and lies 0.5 Å off the site, and one Si atom has moved 0.8 Å away from the defect's site.", "HSE06 often makes so wide a gap too narrow, by a few tenths of an eV or, in the widest, by over 2 eV, so levels may lie further from one edge or both than is given, and one just inside the true gap may be missed."]}, "run_times": {"this_property": ["Our DFT code, r²SCAN single point (16 atoms, 45 k-points): 7 s on 4 vCPUs (AMD EPYC).", "Our DFT code, HSE06 single point with band energies (16 atoms, 32 k-points, bands at 4 k-points): 44 s on 16 vCPUs (AMD EPYC).", "Our DFT code, r²SCAN single point with band energies (16 atoms, 90 k-points, bands at 4 k-points): 12 s on 4 vCPUs (AMD EPYC).", "Our DFT code, r²SCAN DFPT Γ-point phonons, permittivity and Born charges with their ground state (16 atoms, 45 k-points, further k-points of its own for the field's response): 33 s on 16 vCPUs (AMD EPYC).", "pydefect, finite-size charge corrections, 20 runs: 2 to 5 s each on 4 vCPUs (AMD EPYC), summing to 61 s.", "Its runs, timed or not, include those on the perfect crystal, and the semilocal search for the defect's structures."]}}